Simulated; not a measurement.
{"formula": "CuMg30NbO32", "space_group": "P4/mmm", "property": "spin–orbit splittings at the band edges", "method": {"name": "r²SCAN with spin–orbit coupling", "program": "dft", "known_error": "In our tests on 11 semiconductors with no atom heavier than tellurium, r²SCAN's split-off energies were typically 5% under the measured ones (in Carrier and Wei, arXiv:cond-mat/0403409), while its gaps are usually too narrow, and its spin splittings have had only one test against measurement (Sakano et al., arXiv:1205.3005)."}, "notes": ["The bands, and so the gap, were made self-consistent with spin–orbit coupling, with no atom moved.", "The crystal has an inversion, which with time reversal keeps every level twofold, so no band's spins are split.", "But for a few atoms, the crystal's cell is nearly 32 copies of a smaller one. The smaller cell's bands and phonon branches are folded into this one's zone, so a gap may be direct, or a state or mode lie at Γ, only by that folding.", "The remaining notes are on the crystal's structure and ground state.", "r²SCAN binds monovalent Cu in oxides too weakly against divalent Cu and the metal, by about 0.1 eV for each Cu atom in our test against measurement. So it makes Cu₂O unstable against CuO and Cu, though the real one is stable.", "r²SCAN puts Cu's and Ag's filled d levels too high, so such a compound's gap is typically 0.8 to 1.5 eV too narrow, and can close."], "caution": "The crystal's structure or ground state is in some doubt; see the notes after the results.", "values": {"r²SCAN_gap_without_the_coupling_eV": 0.5, "r²SCAN_gap_with_the_coupling_eV": 0.47, "valence_top_at": "X", "conduction_bottom_at": "A", "valence_spin_splitting_meV": 0, "valence_spin_splitting_coefficient_α_eV_Å": 0, "conduction_spin_splitting_meV": 0, "conduction_spin_splitting_coefficient_α_eV_Å": 0}, "structure": {"cell": {"a": 8.468, "c": 8.433}, "sites": [["Cu", "1a", 0, 0, 0], ["Mg", "1c", 0.5, 0.5, 0], ["Mg", "1d", 0.5, 0.5, 0.5], ["Mg", "2e", 0, 0.5, 0.5], ["Mg", "2f", 0, 0.5, 0], ["Mg", "4j", 0.2486, 0.2486, 0], ["Mg", "4k", 0.2505, 0.2505, 0.5], ["Mg", "8s", 0.2554, 0, 0.2442], ["Mg", "8t", 0.2508, 0.5, 0.2496], ["Nb", "1b", 0, 0, 0.5], ["O", "2g", 0, 0, 0.2654], ["O", "2h", 0.5, 0.5, 0.2502], ["O", "4i", 0, 0.5, 0.2506], ["O", "4l", 0.2613, 0, 0], ["O", "4m", 0.261, 0, 0.5], ["O", "4n", 0.2515, 0.5, 0], ["O", "4o", 0.2516, 0.5, 0.5], ["O", "8r", 0.2487, 0.2487, 0.2499]], "relaxed_in": "r²SCAN", "starting_structure": "a calculated one from the Materials Project"}, "ground_state": {"method": "r²SCAN", "program": "dft", "energy_above_hull_meV_per_atom": 87, "magnetic_order": "none"}, "notes_on_the_results": {"notes": ["Without the coupling, neither edge is a threefold level that lies clear of the other bands, so no split-off energy is given.", "The remaining notes are on the crystal's structure and ground state.", "Another structure of this formula, one from the Materials Project in space group P4/mmm too but with its atoms arranged differently, lies 12 meV per atom below the crystal."]}, "run_times": {"this_property": ["r²SCAN+SOC single point with band energies (64 atoms, 36 k-points, with a search for the band edges over many further k-points): 72 s on 16 vCPUs (Intel Xeon)."]}}